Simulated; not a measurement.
{"formula": "FePt2Zn", "space_group": "P4/mmm", "property": "magnetic ground state among collinear orders", "method": {"name": "r²SCAN", "program": "dft", "known_error": "On metals of V to Ni other than oxides and halides in our tests, it told rightly whether a magnet has a net moment or is an antiferromagnet in 82 of 96, made strong magnets' net moments 14% too large on average, and gave moments to 13 of 22 that have no magnetic order. Its competing phases and elements may have used any of our builds. Put on one zero, their energies agreed within 0.13 meV per atom in nine of ten, but about one magnetic run in fifty ended in another state."}, "notes": ["The moments are spins alone, and a site's is that within a sphere whose radius is about 0.4 of its atom's shortest bond.", "The values with spin–orbit coupling rest on a further run, with no atom moved and the spins started along c. All the others leave it out.", "Moments that are too large can reverse the polarisation's sign, as they do in iron.", "r²SCAN puts the magnetic metals Cr, Fe and Co too low in energy beside many of their compounds, so one that has been made can seem unstable, most of all where that element is among its competing phases.", "In our tests r²SCAN made most magnetic metals' net moments too large, a few by over half. A weak moment can be several times too large, and even a large one may not be real."], "caution": "Some of these results are doubtful; see the notes after them.", "structure": {"cell": {"a": 2.798, "c": 7.17}, "sites": [["Fe", "1a", 0, 0, 0], ["Pt", "2h", 0.5, 0.5, 0.2495], ["Zn", "1b", 0, 0, 0.5]], "relaxed_in": "r²SCAN", "starting_structure": "a calculated one from the Alexandria database"}, "values": {"magnetic_order": "ferromagnetic", "kind_of_order_is_decided_in_this_method": true, "net_moment_μB_per_formula_unit": 3.72, "magnetisation_T": 0.77, "site_moments_μB": {"Fe": 3.35, "Pt": 0.25}, "spin_polarisation_at_fermi_level_percent": -39, "with_spin_orbit": {"sizes_of_spin_moments_μB": {"Fe": 3.34, "Pt": 0.24}, "net_spin_moment_μB_per_formula_unit": 3.7}, "without_it_on_the_same_k_points": {"sizes_of_spin_moments_μB": {"Fe": 3.35, "Pt": 0.25}, "net_spin_moment_μB_per_formula_unit": 3.72}, "list_of_orders": [{"order": "parallel spins", "energy_meV_per_magnetic_atom": 0}, {"order": "spins opposed in none of the Fe–Fe pairs at 2.80 Å and half at 7.16 Å", "energy_meV_per_magnetic_atom": 16.7}, {"order": "spins opposed in none of the Fe–Fe pairs at 2.80 Å and all at 7.16 Å", "energy_meV_per_magnetic_atom": 41}, {"order": "spins opposed in all of the Fe–Fe pairs at 2.80 Å and all at 7.16 Å", "energy_meV_per_magnetic_atom": 82}]}, "ground_state": {"method": "r²SCAN", "program": "dft", "energy_above_hull_meV_per_atom": 2}, "notes_on_the_results": {"notes": ["By their coarse meshes of k-points, the list's energies can be several meV off.", "The polarisation is averaged over about 0.1 eV, and is negative since it favours the minority spin.", "This is the lowest state found from ten collinear starts. The list's distances and energies, per Fe, are from rougher runs with fewer k-points, on the structure relaxed from parallel spins. With the two compared states relaxed and with the full k-points, the best other state of short period (spins opposed in none of the pairs at 2.80 Å and all at 7.16 Å) lies 45 meV per Fe higher. An order that turns over less often, as with two layers up and two down, or unevenly, as with one spin in four, lies closer to parallel spins, at +18.8 meV per Fe with the full k-points, but isn't counted as the best other state. The list leaves out further states, from +103 up."]}}